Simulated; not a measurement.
{"formula": "Ti0.5Hf0.5CuSn", "space_group": "P6_3mc", "property": "random alloy", "of": {"alloy": "Ti1-xHfxCuSn", "x": 0.5}, "method": {"name": "r²SCAN on a special quasirandom cell of 60 atoms, at 0 K and without the entropy of mixing", "program": "The DFT code, and icet 4.0 for the arrangement", "known_error": "We have no test on such alloys, and in our tests on eight alloys of two metals, the mixing energy missed the measured or fitted one by 17 meV per atom on average, and by 48 in Cu–Au."}, "notes": ["The cell's spins were started in the antiferromagnetic order that was found for TiCuSn. No other start was tried, so a lower state may exist, and a real alloy's spins may be disordered. The mixing energy is taken from each end member's own lowest state, which for HfCuSn has no moments.", "In our tests on metals, r²SCAN made strong magnets' moments 14% too large on average, and gave moments to many that have no magnetic order, which can also shift a mixing energy.", "The distances are means over each shared site's 14 nearest atoms.", "r²SCAN puts grey tin, the reference for Sn, about 0.1 eV per atom too far below white tin, the metal (against the real difference in Mehl et al., arXiv:2010.07168). So a metal's formation energy can be about 0.1 eV too high for each Sn atom, as our fit to measured intermetallics also finds, with a wide scatter. That changes its energy above the hull only where elemental Sn is a competing phase."], "values": {"mixing_energy_meV_per_atom": 3.5, "interaction_parameter_eV_per_shared_site": 0.042, "formation_energy_eV_per_atom": -0.261, "net_spin_moment_μB_per_atom": 0.0, "mean_sizes_of_spin_moments_in_atomic_spheres_μB": {"Ti": 0.43}, "density_g_per_cm3": 9.25, "volume_Å3_per_atom": 17.68, "volume_above_vegards_law_percent": 0.7, "mean_nearest_neighbour_distances_Å": {"Ti–Ti": 3.12, "Ti–Hf": 3.16, "Ti–Cu": 3.01, "Ti–Sn": 2.97, "Hf–Hf": 3.2, "Hf–Cu": 3.01, "Hf–Sn": 3.01}}, "structure": {"cell": {"a": 4.403, "c": 6.316}, "sites": [[{"Ti": 0.5, "Hf": 0.5}, "2a", 0, 0, 0], ["Cu", "2b", "1/3", "2/3", 0.1865], ["Sn", "2b", "1/3", "2/3", 0.757]], "relaxed_in": "r²SCAN", "starting_structure": "one between the relaxed TiCuSn and HfCuSn, both begun in the structure of TiCuSn, which is a calculated one from the Materials Project"}, "ground_state": {"method": "r²SCAN", "program": "dft", "energy_above_hull_meV_per_atom": 9}, "notes_on_the_results": {"notes": ["Among measured and predicted phases the hull is of Cu2HfSn (P6_3/mmc), Ti6Sn5 (P6_3/mmc) and Ti2Sn3 (Cmce), and lies 6 meV per atom below the end members in this structure, from which the mixing energy is taken.", "The mixing energy takes the end members on the cell's own k-points, and would be 3.5 meV per atom with them on their usual meshes. In our tests on small cells of metals, the k-points left errors of up to 4 meV per atom in the mixing energy.", "Of its spins, 5 of the 10 on Ti ended reversed.", "The structure is the supercell's average, in TiCuSn's symmetry, and the atoms lie up to 0.08 Å from its sites. A learned potential took the relaxation's first steps, and DFT finished it.", "The formation energy is relative to hcp Hf, ω-Ti (lower in r²SCAN than its usual form), fcc Cu and grey Sn."]}, "run_times": {"this_property": ["r²SCAN single point, 12 runs: from 7 s (6 atoms, 384 k-points, light settings) to 34 s (12 atoms, 192 k-points, spin-polarised, light settings) on 4 vCPUs (AMD EPYC), summing to 3.1 min.", "r²SCAN single point, 2 runs (12 atoms, spin-polarised): 18 s (192 k-points, light settings) and 51 s (576 k-points) on 16 vCPUs (AMD EPYC).", "r²SCAN relaxation, 2 runs (6 atoms, 486 k-points): 9 s (2 steps) and 15 s (5 steps) on 4 vCPUs.", "r²SCAN single point with band energies (12 atoms, 576 k-points, bands at 212 k-points, spin-polarised): 50 s on 16 vCPUs (AMD EPYC).", "r²SCAN single point with density of states (12 atoms, 108 k-points, 864-point k-mesh for the density of states, spin-polarised): 31 s on 16 vCPUs (AMD EPYC).", "r²SCAN+SOC single point with density of states (12 atoms, 108 k-points, 864-point k-mesh for the density of states): 3.6 min on 16 vCPUs (AMD EPYC).", "The learned potential PET-MAD, first guess at the structure, which DFT may not use (6 atoms): 20 s on 4 vCPUs (AMD EPYC).", "r²SCAN single point, 5 runs (6 atoms): from 8 s (384 k-points, light settings) to 16 s (968 k-points) on 4 vCPUs (AMD EPYC), summing to 60 s.", "r²SCAN single point, 3 runs: from 25 s (6 atoms, 1,000 k-points) to 12 min (60 atoms, 100 k-points, spin-polarised) on 16 vCPUs (AMD EPYC), summing to 14 min.", "r²SCAN relaxation (6 atoms, 486 k-points, 5 steps): 20 s on 4 vCPUs (AMD EPYC).", "r²SCAN relaxation (60 atoms, 48 k-points, spin-polarised, 4 steps): 21 min on 16 vCPUs (AMD EPYC).", "r²SCAN single point with band energies (6 atoms, 486 k-points, bands at 174 k-points): 28 s on 4 vCPUs (AMD EPYC).", "The learned potential PET-OMat, relaxations of the shaken end members, with the choice of their supercell (60 atoms): 25 s on 4 vCPUs (Intel Xeon).", "icet and the learned potential PET-OMat, search for a special quasirandom structure, and its relaxation to start DFT from (60 atoms): 31 s on 4 vCPUs (Intel Xeon).", "Together these used 11 vCPU-hours.", "Of these, the runs added for a random alloy's supercell (methods run: r²SCAN, a learned potential) used 10 vCPU-hours.", "A calculation may also rest on runs that weren't added for it.", "Its runs, timed or not, include those on its pure end members."]}}